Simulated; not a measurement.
{"series": "Scattering at L12-Al3Zr(111), with one point defect in a cell", "what_changes": "the defect", "about": "These values are gathered from the members' own records, and the series may have further members that aren't given here. A pair of members is compared in the methods that have both. The methods disagree on it if two put it in opposite orders, each by more than any stated margin, and it's otherwise too close to tell if one is within that margin. Signs are counted likewise. A percentage is null where the mean size is within the margin. Agreement between methods doesn't show that they're right.", "quantities": [{"quantity": "drift_lost", "methods_and_checks": ["Plane-wave PAW DFT in the DFT code gave the probabilities with which the face reflects each Bloch state at the Fermi level of a half-infinite crystal into each other one. Boltzmann's equation then gave what that costs a current along the face, with the crystal's own band velocities and one mean free path for all states. Nothing is fitted. Structures were relaxed in r²SCAN (with rVV10 under a sheet), in cells about 1 nm wide, but for steps and ordered layers. A learned potential first relaxed any defects and roughness, and annealed or melted any cover that was laid at random, which may have ordered. All methods share those structures. Faces and their endings were chosen by their geometry, and not by their energies. drift_lost is 0 for a face that keeps every electron's velocity along it, and 1 for a diffuse one, and it passes 1 where electrons are turned back. One minus it is the specularity that gives a thick film the same resistivity under Fuchs' boundary condition on this crystal's own Fermi surface. That isn't the one that the free-electron formula would fit, nor the share that keeps its wavevector. The added resistivity times the thickness is for one such face on a film that is much thicker than the mean free path, and doesn't depend on that path. Both are means over the current's directions in the face, unless one is named. A point defect's cross-section is the rise in drift_lost over the flat bare face's, times the area for each defect. The atoms are frozen. Left out are roughness on scales beyond the cell, any conduction by surface states or by a covering layer itself, collisions while an electron lingers at the face, and a thin film's own quantised bands. This method missed its lab check. The main method differed from 14 measured rises in resistivity of thin single-crystal films, of 6 elemental metals, by a factor of 1.8 on average (all too low), with a guessed roughness or cover and the other face diffuse. In the one magnet it was over fourfold too low. It differed from 12 measured effects of covering or roughening a face by a factor of 2.0 on average, and on differences between one metal's covers did hardly better than predicting none. Nearly all of those measurements are from one laboratory. No compound has a firm check. Earlier calculations of scattering at faces missed too. For adsorbates in eight small cells, a cutoff of 570 eV, a thicker slab and a denser self-consistent mesh each moved drift_lost by at most 1.5%, four times the summed k-points by at most 3% (but one bare face's by 7%), and a deeper and finer relaxation by at most 6%. Cells 1.5 times as wide moved it by at most 3% for four rough faces and by +13% for an oxidised one, and raised four lone adsorbates' cross-sections by 0 to 23%. A smearing of 0.2 eV can itself change a face's reflections. Quantum wave packets, in tight-binding models fitted to DFT, were run on wide unrelaxed films 4 to 10 nm thick, with a lifetime of 15 fs. Their rise over the bulk's resistivity was the following multiple of this model's for the same finite film: 1.07 to 1.4 for rough Cu(111) and Cu(100), 1.4 to 1.6 for rough Rh(111), 1.6 to 2.4 for rough Mo(100), 0.8 to 0.9 for flat Cu(111), 1.2 to 1.3 for flat Rh(111), and 1.6 to 1.9 for flat Mo(100). On flat Cu(100) they gave a rise of 2 to 4%, where this model gives under 0.5%."], "members": [{"member": "flat and bare", "r²SCAN": 0.492, "PBEsol": 0.514, "LAK": 0.489}, {"member": "one adsorbed C in the cell", "note": "It has one in each 116 Å². Its own record has a doubt.", "r²SCAN": 0.619, "PBEsol": 0.636, "LAK": 0.622}, {"member": "one adsorbed Cl in the cell", "note": "It has one in each 116 Å². Its own record has a doubt.", "r²SCAN": 0.571, "PBEsol": 0.591, "LAK": 0.574}, {"member": "one adsorbed F in the cell", "note": "It has one in each 116 Å². Its own record has a doubt.", "r²SCAN": 0.564, "PBEsol": 0.587, "LAK": 0.563}, {"member": "one adsorbed H in the cell", "note": "It has one in each 116 Å². Its own record has a doubt.", "r²SCAN": 0.522, "PBEsol": 0.544, "LAK": 0.522}, {"member": "one adsorbed N in the cell", "note": "It has one in each 116 Å². Its own record has a doubt.", "r²SCAN": 0.587, "PBEsol": 0.605, "LAK": 0.589}, {"member": "one adsorbed O in the cell", "note": "It has one in each 116 Å². Its own record has a doubt.", "r²SCAN": 0.531, "PBEsol": 0.552, "LAK": 0.53}], "agreement": {"margin": 0.02, "all methods": {"on_each_member's_sign": {"agree": 7, "disagree": 0}, "on_each_pair's_order": {"agree": 17, "disagree": 0, "too_close_to_tell": 4}}, "PBEsol against r²SCAN": {"on_each_member's_sign": {"agree": 7, "disagree": 0}, "on_each_pair's_order": {"agree": 17, "disagree": 0, "too_close_to_tell": 4}, "mean_difference": 0.0204, "mean_absolute_difference_as_percent_of_the_mean_size": 3.7, "mean_absolute_difference_in_changes_between_members_as_percent_of_their_mean_size": 5.1}, "LAK against r²SCAN": {"on_each_member's_sign": {"agree": 7, "disagree": 0}, "on_each_pair's_order": {"agree": 18, "disagree": 0, "too_close_to_tell": 3}, "mean_difference": 0.000429, "mean_absolute_difference_as_percent_of_the_mean_size": 0.3, "mean_absolute_difference_in_changes_between_members_as_percent_of_their_mean_size": 5.3}}}]}